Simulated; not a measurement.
{"formula": "Ag3(AsF6)Br2", "space_group": "C2/m", "property": "effective masses", "method": {"name": "r²SCAN without spin–orbit coupling or phonons, as the bare bands' conductivity masses, averaged over each edge's carriers at 300 K", "program": "The DFT code and BoltzTraP2 26.3.1", "known_error": "In our tests against HSE06 with spin–orbit coupling, r²SCAN's mean masses were 8% off for the electrons of 12 semiconductors and 13% off for the holes of nine, which were mostly too light."}, "notes": ["A carrier's mass is the harmonic mean over directions.", "The distance to the next band is the least at one k-point, among the states within 0.1 eV of the edge.", "Coordinates of k are in the reciprocal axes of the conventional cell.", "The remaining notes are on the crystal's structure and ground state.", "r²SCAN puts Cu's and Ag's filled d levels too high, so such a compound's gap is typically 1 to 2 eV too narrow, and can close."], "structure": {"cell": {"a": 13.595, "b": 6.876, "c": 4.649, "beta": 92.23}, "sites": [["Ag", "2a", 0, 0, 0], ["Ag", "4f", 0.25, 0.25, 0.5], ["As", "2d", 0, 0.5, 0.5], ["Br", "4i", 0.1885, 0, 0.1174], ["F", "4i", 0.4005, 0, 0.7239], ["F", "8j", 0.058, 0.3195, 0.7092]], "relaxed_in": "r²SCAN", "starting_structure": "a calculated one from the Alexandria database"}, "values": {"electron_mass_mₑ": 0.44, "electron_masses_by_direction_mₑ": {"at 28° from [101]": 0.38, "along b": 0.43, "at 24° from [10−1]": 0.53}, "electron_density_of_states_mass_mₑ": 0.44, "effective_density_of_conduction_states_at_300_K_per_cm3": 7.3e+18, "conduction_bottom_at": "Γ", "distance_to_the_next_conduction_band_eV": 2.3, "hole_mass_mₑ": 1.2, "hole_masses_by_direction_mₑ": {"at 7° from the normal to the ab plane": 0.89, "along b": 0.98, "at 7° from a": 2.7}, "hole_density_of_states_mass_mₑ": 1.6, "effective_density_of_valence_states_at_300_K_per_cm3": 5e+19, "valence_top_at": "zone-boundary point k = (1, 0, −0.5)", "distance_to_the_next_valence_band_eV": 0.24}, "ground_state": {"method": "r²SCAN", "program": "dft", "energy_above_hull_meV_per_atom": 0, "magnetic_order": "none"}, "run_times": {"this_property": ["r²SCAN single point with band energies, 5 runs (12 atoms, 48 k-points): from 4 s (bands at 74 k-points) to 12 s (bands at 320 k-points) on 16 vCPUs, summing to 41 s.", "BoltzTraP2, band interpolation and Boltzmann transport (12 atoms, 3 bands, 588 irreducible k-points): 5 s on 4 vCPUs (Intel Xeon).", "Together these used 11 vCPU-minutes."]}}